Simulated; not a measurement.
{"formula": "HfS2", "space_group": "R-3m", "property": "point defect", "of": {"defect": "interstitial S"}, "method": {"name": "HSE06 supercell at one k-point, with the atoms held where r²SCAN+rVV10 left them after a search in PBEsol, and corrected for its size", "program": "VASP 6.6.1, with our DFT code for the band gap and the permittivities, and pydefect 0.10.1 for the correction", "known_error": "This sort of defect wasn't checked systematically, but donors' levels deeper than 0.1 eV were 0.3 eV from measured ones on average, and anion vacancies' 0.5 eV."}, "notes": ["Charges from 0 to −2 were calculated, in a supercell of 48 atoms whose images lie 10.3 Å apart. There, at one mean-value k-point, away from Γ, VASP relaxed eleven defect structures with PBEsol, and then, with r²SCAN+rVV10, the best at each charge that the defect held. A relaxation stops, often at its first step in the second functional, once it is predicted to gain under 4 meV more in the first or 8 meV in the second, and that gain is counted. One that runs out of steps may have up to 50 meV left. The size correction (after Kumagai and Oba) uses a static permittivity of 5 to 36 by axis.", "Only the nearest neighbours are listed, so longer bonds may be left out.", "The remaining notes are on the crystal's structure and ground state.", "The gap in r²SCAN+rVV10 is typically 20 to 30% too narrow, by our tests."], "caution": "Some of these results are doubtful; see the notes after them.", "structure": {"cell": {"a": 3.633, "c": 18.021}, "sites": [["Hf", "3a", 0, 0, 0], ["S", "6c", 0, 0, 0.2536]], "relaxed_in": "r²SCAN+rVV10", "starting_structure": "a calculated one from the Alexandria database"}, "values": {"host_band_gap_eV": 1.78, "stable_charges": [0], "further_charges_may_be_stable": true, "transition_levels": []}, "ground_state": {"method": "r²SCAN+rVV10", "program": "our DFT code", "energy_above_hull_meV_per_atom": 7, "magnetic_order": "none"}, "notes_on_the_results": {"notes": ["VASP then ran HSE06 on two of the defect's structures and on the perfect cell, with the atoms held. Those are the states that were stable in r²SCAN or might become so, and the hybrid hasn't tested any other charge. The valence-band top is the perfect cell's highest level, moved by r²SCAN's step from its k-point to the true top, and the gap of 1.8 eV is HSE06's by our DFT code. These values leave out spin–orbit coupling, which hardly changes the ground state's gap.", "The defect is neutral at every Fermi level, with no level found in the gap. No positive state was found to be stable in the gap. No negative state was found to be stable in the gap (though the crossing (0/−2) lies only 0.06 eV inside the conduction band).", "Counting from the valence-band top, the study from r²SCAN+rVV10's energies, in the same gap, has no level in the gap.", "At a charge of 0, it has 1 S at 2.07 Å and 1 Hf at 2.53 Å, and one S atom has moved 1.2 Å away from it.", "No run was made at a positive charge, since the search stops where PBEsol shows no level of the defect's own for more holes, so such a state isn't ruled out. Not every starting structure settled in the search for a distortion that traps a hole at a charge of −2, so a lower state at a charge of −1 may have been missed.", "The remaining notes are on the crystal's structure and ground state.", "The crystal lies 7 meV per atom above another structure of this formula, in space group P-3m1."]}, "run_times": {"this_property": ["Our DFT code, r²SCAN single point, 2 runs (3 atoms): 3 s (196 k-points) and 4 s (500 k-points) on 4 vCPUs (AMD EPYC).", "Our DFT code, r²SCAN single point with band energies, 3 runs (3 atoms): from 5 s (196 k-points, bands at 16 k-points) to 6 s (196 k-points, bands at 99 k-points) on 4 vCPUs (AMD EPYC), summing to 16 s.", "Our DFT code, HSE06 single point with band energies (3 atoms, 256 k-points, bands at 3 k-points): 31 s on 16 vCPUs (AMD EPYC).", "Our DFT code, r²SCAN DFPT Γ-point phonons, permittivity and Born charges with their ground state (3 atoms, 242 k-points, further k-points of its own for the field's response): 21 s on 4 vCPUs (AMD EPYC).", "pydefect, finite-size charge corrections, 11 runs: 2 to 4 s each on 4 vCPUs, summing to 28 s.", "Its runs, timed or not, include those on the perfect crystal, and the semilocal search for the defect's structures."]}}